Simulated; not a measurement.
{"material": "amorphous Ge₂₂Se₆₆S₇Te₅", "nominal_atomic_percent": {"Ge": 22.0, "S": 7.0, "Se": 66.0, "Te": 5.0}, "how_its_cells_were_made": "A learned potential (a NEP) cooled 6 melts of about 100 atoms (starting temperature 1200 K) at 0.7 K/ps, under 0.3 GPa, and another, PET-MAD, annealed them. VASP, in r²SCAN+rVV10 without spin, then relaxed each glass's atoms and volume at 0 K. The melts were cooled under a load, which was chosen to bring six trial glasses near their measured densities. So fast a quench leaves more disorder than a real glass has, and the composition may really crystallise or unmix.", "cell": "Number 2 of 6. One cell's values scatter about the glass's.", "atoms_in_the_cell": {"Ge": 22, "S": 7, "Se": 66, "Te": 5}, "structure": {"method": "A learned potential's quench, last relaxed in r²SCAN+rVV10 by our DFT code.", "cubic_cell_side_angstrom": 14.588, "positions_angstrom": {"Ge": [[12.15, 6.38, 3.52], [5.19, 7.29, 11.22], [13.18, 8.04, 0.44], [3.47, 3.05, 0.71], [9.47, 12.75, 0.08], [6.28, 11.53, 5.24], [2.7, 11.17, 5.16], [5.36, 1.32, 10.84], [2.4, 7.15, 10.16], [3.58, 12.82, 11.19], [1.01, 8.41, 13.23], [6.67, 12.62, 12.56], [0.29, 13.47, 5.59], [11.94, 10.78, 8.93], [9.3, 11.34, 6.48], [10.24, 5.91, 0.64], [0.38, 1.03, 0.08], [1.14, 11.57, 8.53], [13.63, 14.26, 2.45], [7.76, 5.78, 3.16], [8.89, 13.16, 3.51], [4.92, 3.9, 3.53]], "S": [[11.64, 4.85, 2.01], [3.94, 2.44, 12.09], [6.78, 13.44, 4.22], [8.0, 10.12, 5.15], [8.74, 7.17, 1.73], [3.3, 4.69, 2.2], [3.96, 8.76, 10.04]], "Se": [[5.15, 6.85, 0.2], [3.91, 2.82, 7.24], [0.46, 13.76, 7.95], [12.32, 5.46, 10.17], [12.84, 1.44, 1.07], [13.77, 11.48, 4.79], [1.46, 7.39, 6.6], [2.38, 5.88, 8.16], [13.93, 9.97, 13.91], [1.58, 11.57, 10.85], [7.88, 1.64, 6.03], [9.75, 8.3, 10.47], [3.88, 8.72, 0.91], [3.57, 13.63, 13.46], [13.51, 0.56, 4.68], [11.83, 12.65, 14.37], [12.97, 1.68, 7.74], [1.34, 3.15, 14.24], [12.52, 12.2, 2.0], [5.2, 5.26, 5.43], [3.63, 0.09, 9.7], [9.16, 4.14, 14.07], [0.38, 14.18, 12.76], [6.51, 7.79, 13.16], [13.57, 0.78, 11.27], [9.15, 4.98, 4.93], [3.46, 5.75, 11.73], [5.96, 7.05, 4.05], [8.87, 11.39, 1.93], [5.3, 12.38, 14.46], [13.84, 6.69, 6.44], [9.32, 2.61, 7.82], [0.2, 3.13, 7.9], [5.49, 11.45, 10.89], [10.76, 9.65, 7.2], [6.75, 6.56, 9.6], [11.4, 13.11, 8.78], [0.52, 6.67, 0.19], [4.25, 1.67, 4.0], [1.81, 2.62, 6.12], [4.6, 10.36, 4.04], [10.47, 6.88, 5.16], [3.02, 10.6, 7.45], [14.06, 9.98, 8.14], [10.51, 12.95, 5.23], [5.17, 3.47, 13.63], [11.31, 7.36, 13.73], [13.91, 5.22, 4.6], [4.45, 1.11, 1.72], [6.61, 2.76, 9.36], [9.59, 0.64, 2.62], [6.91, 3.77, 2.22], [11.28, 3.05, 6.6], [1.33, 14.26, 1.76], [7.26, 0.23, 11.81], [11.53, 9.72, 11.05], [3.13, 9.5, 13.45], [0.92, 10.01, 4.13], [11.19, 3.43, 10.59], [10.79, 6.76, 9.0], [5.85, 11.8, 7.57], [2.52, 13.48, 4.81], [12.58, 8.56, 2.67], [8.06, 12.55, 8.1], [0.34, 7.95, 10.98], [8.76, 11.57, 12.72]], "Te": [[11.23, 3.0, 13.07], [11.38, 14.05, 11.14], [8.38, 0.51, 0.37], [5.76, 0.79, 7.11], [7.54, 4.6, 10.97]]}}, "density": {"method": "The volume that VASP's r²SCAN+rVV10 gave after the learned potential's quench.", "known_error": "It was about 4% under the measured density in 32 chalcogenide glasses and films.", "g_per_cm3": 4.1}, "thermal_conductivity": {"method": "Calculated by the harmonic theory of Allen and Feldman, in r²SCAN+rVV10 without spin, by our plane-wave PAW DFT code. That relaxed the cell's atoms again at its volume, to 0.003 eV/Å, and found its force constants by perturbation theory, at 300 eV and Γ. They were interpolated to 4×4×4 wavevectors, with the long-ranged forces of the Born charges. A mode's diffusivity sums its couplings to the others by the heat flux, and we gave that sum's delta function a Gaussian's standard deviation of 0.39 meV, which is four spacings of the lower half of the modes. The modes have Bose–Einstein statistics, and the structure is frozen at every temperature. Anharmonicity, the long free paths of sound waves, any electrons' heat and a film's interfaces are left out.", "known_error": "It usually reads low, and it failed its check on changes. For about 35 chalcogenide glasses and films at room temperature, it gave a median of about 0.75 of the measured value, and 0.6 to 1.15 for eight in ten. Most bulk selenides read about 0.7, as did Ge₂Sb₂Te₅, the best-measured film, while one laboratory's films and two Te-rich glasses mostly read high. It followed the changes among bulk Ge–Ga–Se glasses, but among like tellurides it did worse than assuming none. Other temperatures are unchecked, and many such glasses soften or crystallise below 600 K.", "at_300_k_w_per_m_k": 0.138, "along_x_y_and_z_at_300_k_w_per_m_k": [0.178, 0.0911, 0.144], "by_temperature_w_per_m_k": {"100 K": 0.125, "150 K": 0.132, "200 K": 0.135, "250 K": 0.137, "300 K": 0.138, "400 K": 0.139, "500 K": 0.139, "600 K": 0.139}}, "dielectric_response": {"method": "Perturbation theory in r²SCAN+rVV10 by our DFT code, on one shifted k-point, with the ions' part from the harmonic modes at Γ. One soft mode can dominate that part in a cell.", "known_error": "These weren't checked against measurements, and defect levels in a quenched cell's gap can inflate them. In 99 chalcogenide cells the electronic constant was a median 6% above that of a method in VASP, and the static one 9%.", "electronic_dielectric_constant": 6.51, "static_dielectric_constant": 8.12, "mean_born_charges_e": {"Ge": 2.38, "S": -1.41, "Se": -0.68, "Te": 0.53}}, "run_times": ["r²SCAN+rVV10 relaxation, perturbation theory with a field and Allen–Feldman sums in our DFT code (100 atoms): 1,047 s on 16 vCPUs (AMD EPYC)."]}